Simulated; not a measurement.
{"formula": "Y2Cu2Ag", "space_group": "Cmmm", "property": "orbital make-up of the electronic states", "method": {"name": "r²SCAN, with Löwdin's projections of the states", "program": "our DFT code", "known_error": "In our tests on 61 crystals, our DFT code and VASP agreed within 0.05 eV on a centre and 1 point on a share nine times in ten, but another choice of orbitals often changes a share by 10 to 60% of itself, and typically moves a centre by 0.1 eV, or by 0.3 for an early metal's d and 0.7 for a metal's p."}, "notes": ["Our DFT code projects the states on free atoms' orbitals, made orthogonal by Löwdin's method, and our own script averages over energy, so counts and shares are approximate.", "A shell's centre is the mean energy of the middle 80% of its filled states, over all its element's atoms, and its marks are the means around their 10% and 90% points. Its count includes its share of the bonds, so a formally empty shell has one too.", "Energies are from the Fermi level, and states are counted down to −12 eV, or −17 for Y 4d. A shell may have gaps between its marks, so its centre is a mean and needn't be a level. Weight in a distant band can pull a mark far out, and the centre too.", "Densities of states are of both spins, and are converged to about 5%, except beside narrow peaks and in dips. Those at the Fermi level are averaged over about 0.1 eV, so beside a steep edge they take in its tail.", "The rest of the states lies in shells that aren't named, such as most elements' outer s, or in no orbital, as between the atoms. Most metals' empty p shells aren't projected on, so their neighbours' counts and shares take in part of that weight.", "The d shell of Y is wide enough to take in part of the neighbours' states, so its weight in the filled states and at the Fermi level can be too high."], "values": {"filled_shells": {"Y 4d": {"electrons_per_atom": 2.2, "centre_eV": -2.13, "lower_mark_eV": -4.9, "upper_mark_eV": -0.2}, "Cu 3d": {"electrons_per_atom": 9.7, "centre_eV": -3.44, "lower_mark_eV": -4.2, "upper_mark_eV": -2.7}, "Ag 4d": {"electrons_per_atom": 9.8, "centre_eV": -5.07, "lower_mark_eV": -5.4, "upper_mark_eV": -4.3}}, "states_at_the_fermi_level_per_eV_per_atom": 0.67, "mean_states_per_eV_per_atom_in_ranges_from_the_fermi_level": {"−1.5 to 0 eV": 0.49, "−0.3 to 0 eV": 0.59, "0 to 0.3 eV": 0.69, "0 to 1.5 eV": 0.78}, "shares_at_the_fermi_level_percent": {"Y 4d": 58, "Cu 3d": 4, "Ag 4d": 2, "the rest": 36}, "states_at_the_fermi_level_per_eV_per_atom_of_its_element": {"Y 4d": 0.97, "Cu 3d": 0.068, "Ag 4d": 0.055}}, "structure": {"cell": {"a": 4, "b": 14.072, "c": 3.617}, "sites": [["Y", "4i", 0, 0.1269, 0], ["Cu", "4j", 0, 0.2989, 0.5], ["Ag", "2c", 0.5, 0, 0.5]], "relaxed_in": "r²SCAN", "starting_structure": "a calculated one from the Alexandria database"}, "ground_state": {"method": "r²SCAN", "program": "our DFT code", "energy_above_hull_meV_per_atom": 7, "magnetic_order": "none"}, "notes_on_the_results": {"notes": ["Within 1.5 eV of the Fermi level the density of states, per eV and atom and averaged over about 0.1 eV, is highest (1.20) at +0.75 eV. It stays above half of that from −0.13 to +1.18 eV. Within 1.5 eV of the Fermi level it is lowest (0.28) at the lower end of that range."]}, "run_times": {"this_property": ["Our DFT code, r²SCAN single point with density of states (5 atoms, 810 k-points, 5,202-point k-mesh for the density of states): 23 s on 16 vCPUs (AMD EPYC)."]}}